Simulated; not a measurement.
{"material": "amorphous Si₆₇P₂₈K₅ oxide", "nominal_atomic_percent": {"K": 1.63, "O": 67.37, "P": 9.14, "Si": 21.86}, "how_its_cells_were_made": "The learned potential PET-MAD-S 1.6 cooled 6 melts of about 100 atoms (starting temperature 4100 to 4500 K) at 90 to 99 K/ps, with its pressure corrected to DFT's, to 45% of their starting temperature, and then to 300 K in a few ps. VASP, in r²SCAN+rVV10 without spin, then relaxed each glass's atoms and volume at 0 K. Springs kept the hot anions from pairing. So fast a quench leaves more disorder than a real glass has, and the composition may really crystallise or unmix.", "cell": "Number 5 of 6. One cell's values scatter about the glass's.", "atoms_in_the_cell": {"K": 2, "O": 70, "P": 10, "Si": 22}, "structure": {"method": "A learned potential's quench, last relaxed in r²SCAN+rVV10 by our DFT code.", "cubic_cell_side_angstrom": 11.45, "positions_angstrom": {"K": [[2.15, 1.04, 3.4], [8.57, 7.27, 11.03]], "O": [[4.58, 8.07, 2.12], [1.79, 6.9, 9.92], [4.65, 1.43, 1.87], [2.38, 1.32, 7.03], [2.54, 4.33, 10.37], [6.91, 0.06, 6.4], [4.2, 10.55, 2.98], [8.42, 3.54, 2.74], [1.84, 2.33, 0.63], [1.22, 9.28, 9.33], [9.66, 9.97, 10.3], [6.5, 3.15, 1.08], [1.45, 4.86, 1.21], [4.33, 7.07, 6.64], [7.72, 6.22, 4.82], [5.7, 8.78, 0.0], [0.49, 4.8, 8.86], [4.57, 0.79, 8.41], [2.71, 3.31, 4.37], [9.53, 3.96, 8.23], [10.62, 3.13, 10.44], [0.81, 8.45, 0.1], [0.81, 3.99, 5.99], [8.46, 4.88, 0.39], [2.76, 5.56, 5.57], [0.51, 11.13, 7.84], [9.18, 10.33, 2.61], [4.33, 11.35, 5.9], [3.72, 8.46, 4.6], [6.34, 10.93, 1.42], [6.66, 5.41, 2.4], [2.91, 5.63, 8.1], [8.73, 7.35, 2.4], [9.84, 1.63, 3.86], [7.1, 3.93, 7.12], [9.43, 11.17, 5.77], [5.45, 2.16, 6.0], [11.04, 6.34, 2.13], [10.11, 6.3, 4.36], [8.59, 11.18, 8.32], [5.26, 6.61, 4.36], [11.28, 10.83, 3.94], [6.02, 8.71, 5.7], [3.91, 3.81, 1.13], [9.26, 6.66, 6.77], [9.87, 1.85, 1.24], [2.85, 10.29, 7.8], [2.06, 11.12, 0.79], [0.07, 0.75, 10.92], [0.17, 1.18, 5.7], [3.2, 8.99, 0.29], [2.58, 0.93, 10.01], [0.1, 2.23, 8.18], [4.66, 4.55, 6.86], [2.12, 9.03, 2.58], [0.07, 10.06, 1.62], [11.07, 3.64, 2.68], [7.25, 10.67, 10.34], [1.01, 8.81, 6.81], [6.09, 4.2, 4.64], [6.07, 0.56, 3.94], [8.75, 1.95, 6.78], [1.25, 5.28, 3.81], [9.19, 4.37, 5.63], [4.74, 11.05, 10.74], [8.97, 1.01, 10.37], [4.32, 6.67, 11.43], [4.82, 2.18, 10.75], [10.79, 8.47, 3.42], [10.81, 7.49, 9.69]], "P": [[10.57, 9.96, 2.8], [8.72, 10.99, 9.87], [1.79, 4.32, 4.94], [1.34, 9.79, 7.83], [10.03, 7.14, 3.02], [4.96, 7.81, 5.31], [9.08, 5.95, 5.53], [0.66, 7.99, 10.1], [3.64, 5.67, 6.78], [4.38, 8.02, 0.52]], "Si": [[5.37, 0.14, 2.54], [1.65, 9.53, 1.07], [10.93, 3.55, 8.91], [10.46, 0.5, 4.81], [5.72, 0.64, 5.51], [9.76, 2.68, 2.63], [4.2, 0.9, 9.98], [0.45, 4.98, 2.45], [5.02, 2.67, 0.85], [3.54, 0.23, 7.28], [3.65, 9.03, 3.06], [1.62, 0.9, 11.31], [8.41, 0.36, 6.84], [6.04, 10.37, 11.38], [0.78, 1.19, 7.19], [2.45, 3.85, 0.46], [5.86, 3.68, 6.13], [6.49, 5.6, 3.95], [8.67, 3.55, 6.96], [10.24, 1.72, 11.14], [1.88, 5.39, 9.36], [7.58, 4.32, 1.52]]}}, "density": {"method": "The volume that VASP's r²SCAN+rVV10 gave after the learned potential's quench.", "known_error": "It was 4% from the measured density (root mean square) in 45 oxide glasses and dense films.", "g_per_cm3": 2.35}, "thermal_conductivity": {"method": "Calculated by the harmonic theory of Allen and Feldman, in r²SCAN+rVV10 without spin, by our plane-wave PAW DFT code. That relaxed the cell's atoms again at its volume, to 0.003 eV/Å, and found its force constants by perturbation theory, at 500 eV and Γ. They were interpolated to 4×4×4 wavevectors, with the long-ranged forces of the Born charges. A mode's diffusivity sums its couplings to the others by the heat flux, and we gave that sum's delta function a Gaussian's standard deviation of 1.4 meV, which is four spacings of the lower half of the modes. The modes have Bose–Einstein statistics, and the structure is frozen at every temperature. Anharmonicity, the long free paths of sound waves, any electrons' heat and a film's interfaces are left out.", "known_error": "It usually reads low, and it failed its check on films. For about 55 bulk oxide glasses at room temperature, it gave a median 0.8 of the measured value, and 0.65 to 1.1 for eight in ten. About a quarter of those were measured as diffusivities, which we multiplied by our own heat capacities. For 19 oxide and nitride films the median was 0.8 too, but that range was 0.5 to 1.6, and it predicted the changes between one laboratory's films no better than assuming none. In–Zn and In–Ga–Zn oxides read 0.45 to 0.75, and no oxide of Hf or Zr could be checked. Other temperatures are nearly unchecked, and the cold values can be much lower still, as Si₃N₄'s was at 100 K.", "cautions": ["Some of these results are doubtful; see the notes after them."], "at_300_k_w_per_m_k": 0.772, "along_x_y_and_z_at_300_k_w_per_m_k": [0.792, 0.67, 0.853], "by_temperature_w_per_m_k": {"100 K": 0.39, "150 K": 0.538, "200 K": 0.641, "250 K": 0.716, "300 K": 0.772, "400 K": 0.85, "500 K": 0.9, "600 K": 0.933}, "notes_on_the_results": {"cautions": ["In this cell, some interpolated modes away from Γ are imaginary, and are left out."]}}, "dielectric_response": {"method": "Perturbation theory in r²SCAN+rVV10 by our DFT code, on a shifted 2×2×2 mesh, with the ions' part from the harmonic modes at Γ. One soft mode can dominate that part in a cell.", "known_error": "These weren't themselves checked against measurements. In 356 oxide cells both constants were a median 2% above those of a method in VASP, whose static constant erred by about 25% against measured oxides. That one was 1.6 to 1.8 times too high for five of nine films with much La or Zr, and only 0.4 to 0.6 of the four highest measured constants, those of Nb₂O₅, SrTa₂O₆, LaLuO₃ and a bismuth borate.", "electronic_dielectric_constant": 2.22, "static_dielectric_constant": 4.56, "mean_born_charges_e": {"K": 1.2, "O": -1.56, "P": 3.42, "Si": 3.29}}, "run_times": ["r²SCAN+rVV10 relaxation, perturbation theory with a field and Allen–Feldman sums in our DFT code (104 atoms): 492 s on 16 vCPUs (AMD EPYC)."]}